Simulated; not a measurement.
{"formula": "Ba6Ag2In", "space_group": "Immm", "property": "relaxed structure and formation energy", "method": {"name": "r²SCAN", "program": "dft", "known_error": "On alloys and other crystals with few anions or none in our tests, it missed measured formation enthalpies by 0.05 eV per atom and volumes by 1.5% on average. Its competing phases and elements may have used any of our builds. Put on one zero, their energies agreed within 0.13 meV per atom in nine of ten, but about one magnetic run in fifty ended in another state."}, "notes": ["The hull is built from a list of measured and predicted phases of these elements, in the same method. Most of those were relaxed by a learned potential and then loosely by DFT, which in a few left the potential's cell as it was.", "In our tests the cohesive energies of 22 transition metals missed by 0.4 eV per atom on average, and a compound carries its elements' errors in proportion.", "The states at the Fermi level are averaged over about 0.1 eV.", "A label such as Ba1 counts that element's sites, in the structure's order.", "The formation energy is relative to bcc Ba, fcc Ag and tetragonal In.", "Our list of phases has no other structure of this formula, so none was compared.", "r²SCAN can give a metal moments that are too large, or that the real one lacks, and can choose the wrong order."], "values": {"formation_energy_eV_per_atom": -0.262, "energy_above_hull_meV_per_atom": 12, "cohesive_energy_eV_per_atom": 2.52, "band_gap_eV": 0.0, "states_at_fermi_level_per_eV_per_atom": 0.75, "unenhanced_sommerfeld_coefficient_mJ_per_K2_per_mol_of_atoms": 1.77, "density_g_per_cm3": 4.79, "volume_Å3_per_atom": 44.47, "magnetic_order": "ferromagnetic", "kind_of_order_is_decided_in_this_method": true, "net_moment_μB_per_formula_unit": 0.11, "dimensions_of_bonding": 3, "is_polar": false, "nearest_neighbours_Å": {"Ag–Ag": 2.85, "Ba–Ag": 3.42, "Ba–In": 3.67}, "neighbours": {"Ba1": "2 Ag at 3.43 and 4.16 Å, 2 In at 3.67 and 3.76 Å and 7 Ba (2 at 4.21, 3 at 4.28 and 2 at 4.33 Å)", "Ba2": "3 Ag (1 at 3.42 and 2 at 3.56 Å), 8 Ba at 3.90 to 4.47 Å and 1 In at 3.96 Å", "Ba3": "3 Ag (2 at 3.51 and 1 at 3.56 Å), 1 In at 3.69 Å and 7 Ba at 4.08 to 4.47 Å", "Ag1": "8 Ba (2 at 3.43 and 6 at 3.56 Å)", "Ag2": "1 Ag at 2.85 Å and 8 Ba (2 at 3.42, 4 at 3.51 and 2 at 4.16 Å)", "In1": "8 Ba (4 at 3.76 and 4 at 3.96 Å)", "In2": "8 Ba (4 at 3.67 and 4 at 3.69 Å)"}, "shortest_distances_of_other_pairs_Å": {"Ag–In": 3.83}, "lowest_mixture_of_other_formulas": [{"formula": "BaAg", "space_group": "Pnma", "share_of_atoms": 0.444, "formation_energy_eV_per_atom": -0.267, "structure_is_from": "the Materials Project"}, {"formula": "Ba28In11", "space_group": "Imm2", "share_of_atoms": 0.394, "formation_energy_eV_per_atom": -0.395, "structure_is_by_analogy": true}, {"formula": "Ba", "share_of_atoms": 0.162}], "energy_above_that_mixture_meV_per_atom": 12}, "structure": {"cell": {"a": 11.088, "b": 11.895, "c": 12.137}, "sites": [["Ba", "8l", 0, 0.3203, 0.2454], ["Ba", "8m", 0.1894, 0, 0.1606], ["Ba", "8n", 0.2772, 0.3286, 0], ["Ag", "4g", 0, 0.1778, 0], ["Ag", "4i", 0, 0, 0.3827], ["In", "2b", 0, 0.5, 0.5], ["In", "2d", 0.5, 0, 0.5]], "relaxed_in": "r²SCAN", "before_relaxation": {"source": "a calculated one from the Alexandria database", "space_group": "Immm", "cell": {"a": 11.132, "b": 11.841, "c": 12.179}, "sites": [["Ba", "8l", 0, 0.3139, 0.2474], ["Ba", "8m", 0.1963, 0, 0.1656], ["Ba", "8n", 0.2747, 0.3252, 0], ["Ag", "4g", 0, 0.1692, 0], ["Ag", "4i", 0, 0, 0.3821], ["In", "2b", 0, 0.5, 0.5], ["In", "2d", 0.5, 0, 0.5]]}}, "notes_on_the_results": {"notes": ["DFT reaches this structure both by itself and after a learned potential has taken the relaxation's first steps. No distortion of lower symmetry was looked for, except any that an order of spins or orbitals brings, so the crystal may be unstable against one."]}, "run_times": {"relaxation_and_ground_state": ["The learned potential PET-MAD, first guess at the structure, which DFT may not use (18 atoms): 14 s on 4 vCPUs (Intel Xeon).", "r²SCAN single point, 3 runs (18 atoms): from 20 s (45 k-points, light settings) to 1.7 min (16 k-points, spin-polarised) on 4 vCPUs (AMD EPYC), summing to 3.2 min.", "r²SCAN single point, 5 runs (spin-polarised, light settings): from 34 s (18 atoms, 45 k-points) to 3.7 min (36 atoms, 32 k-points) on 16 vCPUs (AMD EPYC), summing to 7.0 min.", "r²SCAN relaxation, 5 runs (18 atoms): from 20 s (108 k-points, 2 steps) to 4.8 min (72 k-points, spin-polarised, 11 steps) on 16 vCPUs (AMD EPYC), summing to 7.8 min.", "r²SCAN single point with band energies (18 atoms, 108 k-points, bands at 51 k-points, spin-polarised): 1.7 min on 16 vCPUs (AMD EPYC).", "Together these used 4.6 vCPU-hours."]}}